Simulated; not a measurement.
{"property": "capture of carriers at a defect's level", "host": "β-Si₃N₄", "formula": "Si3N4", "space_group": "P6_3/m", "defect": "Re on a site of Si", "symbol": "Re_Si", "level": "(+2/+1)", "series": ["Capture at the levels of Re_Si in β-Si₃N₄", "Capture at the (+2/+1) level of Re_Si in β-Si₃N₄, alone and with a neighbouring defect", "Capture at the (+2/+1) level of defects on a site of Si in β-Si₃N₄", "Capture at the (+2/+1) level of Re on a cation's site, in several hosts"], "method": "Every value is calculated by DFT, and not measured, in our plane-wave PAW DFT code. Each is under its method's name: the screened hybrid HSE06; DD-r²SCAN, which is r²SCAN with a share of 1/ε∞ = 0.248 of unscreened exact exchange; the middle-range hybrid HISS; or plain r²SCAN, whose gap is too narrow. The cell has 168 sites, on r²SCAN's lattice, with one mean-value k-point and smooth cutoffs centred on 480 eV (HSE06 and HISS) and 510 eV (DD-r²SCAN and r²SCAN). Each charge's start came from a search of many sites, shapes and spins in r²SCAN and HSE06. HSE06 relaxed those starts. To find two states that a downhill path joins, one charge's structure is then given the other charge and relaxed. Each method relaxed both states at those spins, and followed each along the line through the minima, with closed shells kept unpolarised. Lower electronic states were searched for at both minima's structures, and not at the other points. The points take a looser SCF tolerance than the default, which moved a test's energy by under 0.2 meV. Where the carrier leaves its orbital on the defect, the difference of the two curves is extended as a straight line. Levels have Kumagai and Oba's correction (Phys. Rev. B 89, 195205), and count from that method's own band edges. The ions beyond the cell are added, as a second vibration that a point charge displaces, to the relaxation energies, Huang–Rhys factors, light, barriers and cross-sections. Cross-sections follow Alkauskas, Yan and Van de Walle (Phys. Rev. B 90, 075202), on each method's anharmonic curves. All take HSE06's electron–phonon coupling with the bands within 26 meV of the edge, uncorrected for the cell's charge, and a point charge's Sommerfeld factor at HSE06's harmonic mean mass. That analysis is by our own code. There is no spin–orbit coupling, dispersion term, vibrational entropy or narrowing of the gap by vibrations.", "lab_check": {"result": "This kind missed most of the marks that were set before it was compared with measurements. Only its levels passed. The figures are HSE06's, mostly for Si, Ge and GaN, and no gate oxide or silicon nitride was checked.", "levels": "Passed in HSE06 and DD-r²SCAN, and missed in the other two. 55 of 57 were found, and missed by 0.13 eV on average (10% of the gap), and by up to 0.67. DD-r²SCAN's missed by 0.13, HISS's by 0.18 and r²SCAN's by 0.28. Differences within a host missed by 0.14 eV, which is 90% of their mean size, though those over 0.2 eV had the right sign in 93% of pairs. The only three in oxides (Ga₂O₃ and ZnO) were all about 0.4 eV too shallow (34 to 71% of their depth). HSE06's gaps of GaN and AlN are 8% too narrow, and the other hybrids' 5 to 16% too wide. Oxides' gaps may be further off.", "relaxation_energies": "Missed. 20 were too large by 0.17 eV on average (53% of the measured mean), as an offset and not a factor, and the other hybrids' were larger still. In GaN about 0.07 eV of that comes from how the measured ones are defined. Changes within a host were good to 28%, and those over 0.1 eV had the right sign in 96% of pairs. Ten phonon energies were 37% too low, largely as they leave out the ions beyond the cell.", "light": "Missed. All 16 energies were too low, by 0.45 eV on average (17%; DD-r²SCAN's missed by 12% and HISS's by 11%) and by up to 1.3 in ZnO, though changes over 0.2 eV within a host all had the right sign. Ten widths in GaN were within 11% on average, but their order was unreliable.", "cross_sections": "Missed badly. 30 of 44 got a value. The 16 that release under three times their relaxation energy were off by a median factor of 10, and by up to 10⁵. The other 14 were off by a median factor of about 6,000, and by up to 10¹⁰ or more, nearly all too low, as were all 7 at attractive centres.", "barriers": "Missed. The cross-sections' own had a value for only 11, which missed by 0.02 eV on average, or as much as their size. Of the 16 classical barriers on the curves, 8 were under 0.1 eV, and the rest were 0.12 to 2.3 eV. So a high barrier or a small cross-section here doesn't show that the real capture is slow."}, "known_error": "A random sample, of 69 levels of 25 defects, was repeated in HSE06 in a cell about twice as large, at one k-point. In gaps over 2 eV the levels moved by 0.3% of the gap on average, the relaxation energies by 1.5% of their mean and the barriers by 5% of theirs. In narrower gaps those were 1.3%, 7% and 27%, the last mostly in a few cases. Cross-sections typically moved under twofold, but at worst by over 10⁵ (in Ge). By the later, fuller set of those repeats, about one in nine distances between the minima, and one in seven Huang–Rhys factors, moved by 10% or more. Searching 26 crossings in all coordinates changed their barriers by about 20% of their mean, and lowered 5 by over 0.1 eV. In a small cell, VASP's HSE06 repeated 172 sums of the two relaxation energies to 0.3% of their mean in the wider gaps, and to 0.5% in the narrower. In one more it ended in another electronic state, and was 55% higher. A barrier that rests on an extended curve is rough. Searching 47 defects again, with three times the random moves, found a state that was over 0.1 eV lower at 5 of their 154 stable charges (3%), all in oxides.", "definitions": "Q is the mass-weighted distance along the straight line from the higher charge's minimum (x = 0) to the lower's (x = 1). A charge's relaxation energy is its energy at the other's structure above its own minimum. Its phonon energy is from the cell's curvature along Q about that minimum, and its Huang–Rhys factor counts the phonons in its relaxation. A barrier on the curves is the least classical energy at which the two states meet, with the carrier at its band's edge. Tunnelling or a crossing off the line can make a real activation energy far lower, and a repulsive centre's field adds to it. Marcus's is (released − λ)²/4λ, for the mean relaxation energy λ, where the two are within twofold. A capture is inverted if it releases more than the final charge's relaxation energy. Light's energies are vertical ones, between the level and that band's edge. They're given where they lie in the gap and both charges keep the carrier on the defect, and don't show that it glows. A width is at half height, for a Gaussian. It takes one vibration along the line for all those in the cell, and so is narrower than they would give wherever soft and stiff ones both take part. A cross-section is for direct capture by many phonons alone, into one final structure, and is the coefficient over √(3kT/m), with the density-of-states mass. It leaves out capture through excited or hydrogen-like states, other vibrations, Auger capture and light, so a real one can be far larger. The carrier is taken to be in its band, though many oxides trap holes by themselves. A host's atom between the sites, with an empty site beside it, has sometimes just swung aside by about 1 Å, with its bonds whole. A small v is a vacancy.", "band_gap_eV": {"HSE06": 5.77, "DD-r²SCAN": 6.95, "HISS": 6.62, "r²SCAN": 4.99}, "level_above_valence_band_eV": {"HSE06": 0.78, "DD-r²SCAN": 1.14, "HISS": 1.01, "r²SCAN": 0.34}, "distance_between_the_minima_u½Å": {"HSE06": 2.1, "DD-r²SCAN": 1.92, "HISS": 2.02, "r²SCAN": 1.93}, "longest_move_of_an_atom_Å": {"HSE06": 0.13, "DD-r²SCAN": 0.12, "HISS": 0.12, "r²SCAN": 0.12}, "part_of_each_relaxation_energy_from_ions_beyond_the_cell_eV": 0.21, "states": [{"charge": 2, "net_spin_μB": 1, "structure_in_HSE06": "One Re lies on a 4-fold site of Si, with 4 N at 1.83 to 1.87 Å.", "relaxation_energy_eV": {"HSE06": 0.78, "DD-r²SCAN": 0.8, "HISS": 0.85, "r²SCAN": 0.69}, "phonon_energy_meV": {"HSE06": 33, "DD-r²SCAN": 37, "HISS": 37, "r²SCAN": 33}, "Huang_Rhys_factor": {"HSE06": 19.0, "DD-r²SCAN": 18.0, "HISS": 19.0, "r²SCAN": 16.0}}, {"charge": 1, "net_spin_μB": 2, "structure_in_HSE06": "One Re lies on a 4-fold site of Si, with 4 N at 1.84 to 1.94 Å.", "relaxation_energy_eV": {"HSE06": 0.8, "DD-r²SCAN": 0.82, "HISS": 0.86, "r²SCAN": 0.72}, "phonon_energy_meV": {"HSE06": 34, "DD-r²SCAN": 38, "HISS": 37, "r²SCAN": 35}, "Huang_Rhys_factor": {"HSE06": 19.0, "DD-r²SCAN": 18.0, "HISS": 19.0, "r²SCAN": 16.0}}], "electron_capture": {"reaction": "Re_Si(+2) + e⁻ → Re_Si(+1)", "centre": "attractive", "energy_released_eV": {"HSE06": 4.99, "DD-r²SCAN": 5.81, "HISS": 5.62, "r²SCAN": 4.64}, "barrier_rests_on_an_extended_curve_in": "HSE06, DD-r²SCAN, HISS and r²SCAN", "barrier_on_the_curves_eV": {"HSE06": "over 2.5", "DD-r²SCAN": "over 2.5", "HISS": "over 2.5", "r²SCAN": "over 2.5"}, "Marcus's_barrier_eV": {"HSE06": "over 2.5", "DD-r²SCAN": "over 2.5", "HISS": "over 2.5", "r²SCAN": "over 2.5"}, "emitted_light_eV": {"HSE06": 4.19, "DD-r²SCAN": 5.0, "HISS": 4.76, "r²SCAN": 3.92}, "its_width_at_0_K_eV": {"HSE06": 0.5, "DD-r²SCAN": 0.52, "HISS": 0.53, "r²SCAN": 0.49}, "absorbed_light_that_frees_the_carrier_eV": {"HSE06": 5.77, "DD-r²SCAN": 6.61, "HISS": 6.47}, "doubts_on_the_cross_section": "In HSE06 the capture releases over three times its relaxation energy, where one vibration gives far too little, and other routes usually take over. The coupling along the line is very weak, as it is where symmetry forbids it, so other vibrations, or a band just past the edge, may carry the capture. An attractive centre often captures much faster through its hydrogen-like states.", "direct_multiphonon_cross_section_at_300_K_cm²": {"HSE06": "under 1e-24", "DD-r²SCAN": "under 1e-24", "HISS": "under 1e-24", "r²SCAN": "under 1e-24"}, "in_HSE06": {"coupling_eV_per_u½Å": 0.0002, "coupling_taken_at": "Re_Si(+1)", "Sommerfeld_factor_at_300_K": 29.0}}, "hole_capture": {"reaction": "Re_Si(+1) + h⁺ → Re_Si(+2)", "centre": "repulsive", "energy_released_eV": {"HSE06": 0.78, "DD-r²SCAN": 1.14, "HISS": 1.01, "r²SCAN": 0.34}, "barrier_on_the_curves_eV": {"HSE06": 0.0, "DD-r²SCAN": 0.04, "HISS": 0.01, "r²SCAN": 0.05}, "Marcus's_barrier_eV": {"HSE06": 0.0, "DD-r²SCAN": 0.03, "HISS": 0.01, "r²SCAN": 0.05}, "emitted_light_eV": {"DD-r²SCAN": 0.34, "HISS": 0.15}, "absorbed_light_that_frees_the_carrier_eV": {"HSE06": 1.58, "DD-r²SCAN": 1.96, "HISS": 1.87, "r²SCAN": 1.07}, "doubts_on_the_cross_section": "The coupling along the line is very weak, as it is where symmetry forbids it, so other vibrations, or a band just past the edge, may carry the capture.", "direct_multiphonon_cross_section_at_300_K_cm²": {"HSE06": 5.7e-21, "DD-r²SCAN": 2.2e-21, "HISS": 4.5e-21, "r²SCAN": 1.1e-21}, "its_range_among_the_hybrids_in_decades": 0.4, "in_HSE06": {"coupling_eV_per_u½Å": 0.0017, "coupling_taken_at": "Re_Si(+2)", "Sommerfeld_factor_at_300_K": 0.00019, "coefficient_at_300_K_cm³_per_s": 6.6e-14, "cross_section_cm²": {"150 K": 4.6e-22, "450 K": 1.7e-20}, "its_activation_energy_near_300_K_eV": 0.08}}, "agreement_between_methods": {"the_level_lies": {"in the gap's lower half": "HSE06, DD-r²SCAN, HISS and r²SCAN"}, "the_lower_barrier_on_the_curves_is": {"the hole's": "HSE06, DD-r²SCAN, HISS and r²SCAN"}, "the_electron's_capture_is": {"inverted": "HSE06, DD-r²SCAN, HISS and r²SCAN"}, "the_hole's_capture_is": {"inverted": "HSE06, DD-r²SCAN and HISS", "not inverted": "r²SCAN"}, "range_of_λ_among_the_hybrids_as_percent_of_its_mean": 8}, "atoms_in_HSE06": {"orbital_that_takes_the_carrier": "By Löwdin's projections at x = 0.5 and one k-point, which can make like atoms differ, it has 50% on Re1 (mostly d), 15% on N1 (mostly p) and 15% on N2 (mostly p), and 1% on the half of the atoms that is furthest from the defect.", "bonds_and_near_distances_that_change_most_Å_from_+2_to_+1": ["N5–Re1 2.888 → 2.695", "N4–Re1 1.867 → 1.940", "N2–Re1 1.831 → 1.897", "N1–Re1 1.831 → 1.897", "N2–Si2 1.803 → 1.742", "N1–Si1 1.803 → 1.742"], "columns": "atom | place at x = 0, in Å from the defect's middle | move to x = 1, in Å | moments at x = 0 and 1, in μB | Bader charges likewise", "nearest_atoms": ["Re1 | 0.00 0.00 0.00 | 0.13 0.00 0.00 | 0.65 1.33 | 2.32 2.13", "N1 | -0.08 0.91 -1.59 | -0.06 0.03 -0.04 | 0.02 0.12 | -1.81 -1.98", "N2 | -0.08 0.91 1.59 | -0.07 0.03 0.04 | 0.02 0.12 | -1.81 -1.98", "N3 | 1.40 -1.20 0.00 | 0.06 -0.07 0.00 | 0.02 0.04 | -1.82 -1.92", "N4 | -1.51 -1.10 0.00 | 0.04 -0.01 0.00 | 0.14 0.12 | -1.87 -1.98", "N5 | 2.61 1.24 0.00 | -0.07 -0.03 0.00 | 0.00 0.00 | -2.36 -2.33", "Si1 | -0.28 2.70 -1.49 | -0.02 -0.03 -0.01 | 0.01 0.03 | 3.18 3.19", "Si2 | -0.28 2.70 1.49 | -0.02 -0.03 0.01 | 0.01 0.03 | 3.18 3.19"]}, "curves_in_HSE06": {"columns": "x | Q in u½Å | the cell's energy in eV above its own minimum, of Re_Si(+2) | of Re_Si(+1). Brackets mark a point that the curve leaves out, as one charge's electrons are changing their state there or before it, and a dash one that wasn't obtained.", "points": ["-2.09 | -4.38 | 2.603 | (4.762)", "-1.54 | -3.23 | 1.403 | (3.349)", "-1.01 | -2.12 | 0.603 | 2.209", "-0.49 | -1.03 | 0.141 | 1.269", "0.00 | 0.00 | 0.000 | 0.589", "0.25 | 0.52 | 0.036 | 0.336", "0.50 | 1.05 | 0.144 | 0.151", "0.75 | 1.57 | 0.324 | 0.038", "1.00 | 2.10 | 0.575 | 0.000", "1.48 | 3.10 | 1.252 | 0.144", "1.97 | 4.14 | (2.007) | 0.605", "2.48 | 5.19 | – | 1.402", "3.00 | 6.30 | – | 2.600"]}, "host_crystal": {"primitive_cell_Å": ["0.0000 0.0000 -2.9061", "3.8027 -6.5865 0.0000", "-7.6055 0.0000 0.0000"], "supercell_matrix": [[0, 2, 1], [0, 1, -1], [-4, -1, 0]], "nearest_image_Å": 13.2, "means_over_directions_in_r²SCAN": {"optical_permittivity": 4.02, "static_permittivity": 7.75, "mean_longitudinal_optical_phonon_meV": 130}, "masses_of_one_band_and_valley_in_HSE06": {"electron": {"density_of_states": 0.71, "harmonic_mean": 0.47}, "hole": {"density_of_states": 1.0, "harmonic_mean": 0.96}}}, "run_times": ["HSE06 relaxation and search for lower electronic states in our DFT code, 3 runs (168 atoms): 17 to 19 s each on one H200.", "HSE06 in our DFT code: both charges' relaxations, the points of both curves, and the searches for lower electronic states (168 atoms): 134 s on one H200.", "HSE06 relaxation of the perfect supercell, and band edges in the primitive cell, in our DFT code (168 atoms): 27 s on one H200.", "HSE06 electron–phonon couplings with the band edges in our DFT code (168 atoms): 99 s on one H200.", "DD-r²SCAN in our DFT code: both charges' relaxations, the points of both curves, and the searches for lower electronic states (168 atoms): 203 s on one H200.", "DD-r²SCAN relaxation of the perfect supercell, and band edges in the primitive cell, in our DFT code (168 atoms): 17 s on one H200.", "HISS in our DFT code: both charges' relaxations, the points of both curves, and the searches for lower electronic states (168 atoms): 183 s on one H200.", "HISS relaxation of the perfect supercell, and band edges in the primitive cell, in our DFT code (168 atoms): 37 s on one H200.", "r²SCAN in our DFT code: both charges' relaxations, the points of both curves, and the searches for lower electronic states (168 atoms): 520 s on 32 vCPUs (Intel Xeon).", "r²SCAN relaxation of the perfect supercell, and band edges in the primitive cell, in our DFT code (168 atoms): 12 s on 32 vCPUs (AMD EPYC)."]}